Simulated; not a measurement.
{"formula": "Sr2P2O7", "space_group": "C2/m", "property": "elastic stiffness", "method": {"name": "r²SCAN, from the stresses under strains of about 1% with the atoms relaxed, at 0 K", "program": "dft", "known_error": "In our tests of r²SCAN on semiconductors and insulators without moments, the bulk modulus was typically 6% from the measured one (167 crystals), and the shear modulus 4%, mostly too high (57)."}, "notes": ["The constants are the independent ones, in Voigt's notation, with x along a and y in the plane of a and b.", "The remaining notes are on the crystal's structure and ground state.", "The gap in r²SCAN is typically 20 to 30% too narrow, by our tests."], "values": {"bulk_modulus_GPa": null, "shear_modulus_GPa": null, "young_modulus_GPa": null, "poisson_ratio": null, "elastically_stable": false, "elastic_constants_GPa": {"C11": 173, "C12": 45.5, "C13": 57.6, "C22": 123, "C23": 72.0, "C33": 107, "C44": 42.1, "C55": 55.4, "C66": 22.6, "C15": -21.4, "C25": 29.0, "C35": 5.5, "C46": 34.2}, "density_g_per_cm3": 3.58}, "measured": ["Measured on Sr2P2O7 (α, Pna21): density 3.65 g/cm³ (X-ray)."], "structure": {"cell": {"a": 7.167, "b": 9.622, "c": 4.771, "beta": 99.68}, "sites": [["Sr", "4g", 0, 0.3064, 0], ["P", "4i", 0.2087, 0, 0.4189], ["O", "2c", 0, 0, 0.5], ["O", "4i", 0.3453, 0, 0.6988], ["O", "8j", 0.2237, 0.132, 0.2476]], "relaxed_in": "r²SCAN", "starting_structure": "a calculated one from the Alexandria database"}, "ground_state": {"method": "r²SCAN", "program": "dft", "energy_above_hull_meV_per_atom": 70, "magnetic_order": "none"}, "notes_on_the_results": {"notes": ["The crystal is mechanically unstable, and has no moduli: a strain in the proportions ε₄ = −0.8, ε₆ = 1 lowers its energy.", "The remaining notes are on the crystal's structure and ground state.", "The crystal lies 70 meV per atom above another structure of this formula, a measured one (COD 1542122) in space group Pnma."]}, "run_times": {"this_property": ["r²SCAN relaxation in a fixed cell for the elastic constants, 9 runs (11 atoms, 120 k-points): from 9 s (3 steps) to 19 s (6 steps) on 16 vCPUs (Intel Xeon), summing to 1.9 min."]}}